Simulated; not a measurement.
{"step": "Zr(N(CH3)2)3(Cp)* → Zr(N(CH3)2)2(Cp)* + N(CH3)2*", "abbreviations": {"Cp": "cyclopentadienyl, C5H5"}, "face": "ZrSi₂(021)", "about": "Part of a network of reactions for the thermal atomic layer deposition of ZrSi2 on itself. The slab was cut from the crystal at rev-vdW-DF2's lattice (a = 3.698, b = 14.789, c = 3.674 Å), and is 8.9 Å thick, with its lowest 56% of atoms held and Si outermost. In rev-vdW-DF2 it had the lowest surface energy, by only 2.8%, of 36 endings of 9 low-index faces that aren't polar, each in its smallest cell, at chemical potentials midway between those of the film's equilibria with its two neighbouring solids. In rev-vdW-DF2's tests of this slab with Cl, CO and an adatom, a finer k-mesh than the energies' moved an energy of adsorption by up to 0.02 eV (1.3%), a wider cell (where the site was the same) by 0.03 eV (2.3%), and more held layers by 0.10 eV (7.1%), where the percentages are of those energies' mean size. By rev-vdW-DF2's static energies this ending would take up more Si even at the film's Si-poor limit, so a lone fragment here binds to a face that would probably be partly covered.", "method": "Plane-wave PAW DFT in our DFT code. rev-vdW-DF2 made the structures and vibrations, from starts that learned potentials proposed, and r²SCAN+rVV10, optB88-vdW and RPBE are single points on those structures. optB88-vdW is close kin to rev-vdW-DF2, so their agreement shows little, and RPBE has no dispersion, so it binds large fragments too weakly. A star marks what is adsorbed. Each fragment is alone in its cell on a clean face, where a film that grows is crowded and rough. Energies are electronic, with no zero-point energy unless they say so. The slab is Zr30Si60, with its lowest 50 atoms held, in a cell of 1.53 nm² by 30 Å, with a dipole correction. Its k-mesh is 2×2 shifted for structures and 2×2 shifted for energies, which are extrapolated from a Gaussian smearing of 0.2 eV. Each energy had a search for lower electronic states. rev-vdW-DF2's also tested for a magnet, and the other methods have spin only where it found one. Wavenumbers are with the slab held still, so by the reduced mass the stretch of a bond to one of its atoms is too low, by up to about half where that atom is much the lighter. Reactants and products are each at their lowest found, and apart, from runs that aren't among those timed here. For a metal complex that any cycle doses, a whole silane, H2, O2, O3 and N2O, that is only among the forms in which it lands from the gas. Free molecules and solids were relaxed in rev-vdW-DF2 too, in cells and meshes of their own, and each method has one cutoff for them and the slab. Atoms count as bonded within 1.22 times the sum of their covalent radii plus 0.1 Å, and hollows of different stacking aren't told apart.", "search": "The learned potential PET-MAD began 18 scans and 40 guesses with the bonds half made, and refined the lowest, which it also tried at 24 other places. Another learned potential climbed from 32 copies of the lowest tops. DFT tried 5 of the lowest paths, and a lower one may exist. Moves between sites and conformers are taken to be faster than the step. One calculator jumped between all these structures, which is the likely cause of any warning on its trajectory's energy.", "known_errors": ["Against 15 barriers of small molecules on Ru, Rh, Ir and NiAl, derived from measurements (three are those of functionals that match molecular beams, one of them RPBE), the mean absolute error was 0.41 eV (46% of the mean size) in rev-vdW-DF2, 0.50 (55%) in r²SCAN+rVV10, 0.35 (39%) in optB88-vdW and 0.16 (18%) in RPBE. On average rev-vdW-DF2 put the 7 from the gas 0.56 eV (77%) too low, the 5 splittings on the surface 0.29 eV (31%) too low and the 3 recombinations 0.28 eV (22%) too high. In rev-vdW-DF2, 29 differences between them of over 0.2 eV (0.87 on average) were 58% off, and 86% had the right sign. So rev-vdW-DF2 missed our pass mark (0.2 eV and 25%, with differences under 50% off and 85% right in sign). RPBE met it. Trends between faces are barely tested. No measured case had a halogen, a precursor or a large ligand, or was on Mo or a silicide.", "In all 26 whole reactions that were checked against tabulated enthalpies (of metal halides, carbonyls and RuO₄), all four methods put the way from the gaseous precursor to the film too far uphill, by a mean 1.6 to 1.9 eV a molecule (47% to 57% of the mean size). Their spread doesn't show this error, and how it's shared among the steps is unknown.", "A random 162 steps were searched again on PET-MAD alone, about three times as hard and from another seed. In rev-vdW-DF2 its top was over 0.1 eV lower (about 14% of a typical barrier) in 24, and that much higher in 11. Only 10 of the lower ones were converged saddles that lead to the products, and those were at most 0.5 eV lower.", "As a test of the program alone, VASP made r²SCAN+rVV10 single points on the same structures for 1099 steps of smaller fragments without spin. Its barriers differed from our DFT code's by a mean 0.004 eV (0.6% of their mean size), and by at most 0.03."], "outcome": "The top is a saddle that was converged on DFT's forces, with a negative curvature along its mode. DFT relaxations from its two sides gave the structures before and after it. Those could stop at 0.05 eV/Å, so either may be a shelf and no true minimum.", "top_above_the_reactants_eV": {"rev-vdW-DF2": 0.38, "r²SCAN+rVV10": 0.39, "optB88-vdW": 0.39, "RPBE": 0.51, "range": "0.13 eV, 31% of their mean size (0.01 eV without RPBE)"}, "top_above_the_free_molecule_eV": {"rev-vdW-DF2": -0.99, "r²SCAN+rVV10": -1.13, "optB88-vdW": -1.1, "RPBE": 0.96, "range": "2.09 eV, 200% of their mean size (0.14 eV without RPBE)", "signs": "differ, but only by RPBE's"}, "reaction_energy_eV": {"rev-vdW-DF2": -2.08, "r²SCAN+rVV10": -2.11, "optB88-vdW": -1.91, "RPBE": -0.93, "range": "1.18 eV, 67% of their mean size (0.20 eV without RPBE)", "signs": "agree"}, "rates": {"about": "By transition-state theory, at kT/h over the highest in free energy of the top and the two sides, with no tunnelling, diffusion or count of equivalent paths. Where two fragments meet, a constant is per site, and is to be multiplied by both coverages. The adsorbate's atoms vibrate harmonically on a rigid slab, with imaginary modes and those under 50 cm⁻¹ raised to that, which understates the entropy of what is loosely bound.", "°C": [200, 300, 400], "forward": {"rev-vdW-DF2_zero_point_change_to_the_top_eV": 0.0, "rev-vdW-DF2_prefactor_over_the_top_at_300_°C_per_s": "1.8e+12", "log10_rate_constant_per_s": {"rev-vdW-DF2": [8.2, 8.9, 9.4], "r²SCAN+rVV10": [8.0, 8.8, 9.3], "optB88-vdW": [8.0, 8.8, 9.3], "RPBE": [6.8, 7.8, 8.4], "range": [1.4, 1.1, 1.0], "range_without_RPBE": [0.2, 0.1, 0.1]}}, "backward": {"rev-vdW-DF2_zero_point_change_to_the_top_eV": -0.04, "rev-vdW-DF2_prefactor_over_the_top_at_300_°C_per_s": "3.6e+14", "log10_rate_constant_per_s": {"rev-vdW-DF2": [-11.2, -6.6, -3.4], "r²SCAN+rVV10": [-11.7, -7.0, -3.8], "optB88-vdW": [-9.6, -5.3, -2.3], "RPBE": [-0.4, 2.3, 4.1], "range": [11.3, 9.3, 7.9], "range_without_RPBE": [2.1, 1.7, 1.5]}}, "from_the_gas": {"about": "Of an ideal gas that is trapped at every collision, and then either leaves or takes this step, on 15 sites a nm².", "collisions_per_site_and_s_at_10_Pa": [4800.0, 4300.0, 4000.0], "log10_chance_per_collision": {"rev-vdW-DF2": [0.0, -0.6, -1.6], "r²SCAN+rVV10": [0.0, -0.1, -0.7], "optB88-vdW": [0.0, -0.1, -0.9], "RPBE": [-19.7, -17.7, -16.2], "range": [19.7, 17.6, 15.5], "range_without_RPBE": [0.0, 0.5, 0.9]}}}, "in_rev-vdW-DF2": {"apart": {"Zr(N(CH3)2)3(Cp)*": "N to 1 Si", "Zr(N(CH3)2)2(Cp)*": "Zr to 2 Si and 2 Zr; N to 1 Zr (×2)", "N(CH3)2*": "N to 1 Si and 1 Zr"}, "along_the_path": {"before": {"eV_against_the_top_on_the_structures_mesh": -0.04, "parting_Zr1–N15_Å": 2.64, "bonded": "Zr to 1 Si; N to 1 Si"}, "top": {"eV_against_the_top_on_the_structures_mesh": 0.0, "parting_Zr1–N15_Å": 3.18, "bonded": "Zr to 1 Si; N to 1 Si"}, "after": {"eV_against_the_top_on_the_structures_mesh": -1.02, "parting_Zr1–N15_Å": 5.4, "bonded": "Zr to 2 Si and 1 Zr; N to 1 Si (×2)"}}, "at_the_top": {"bonds_to_the_slab_Å": {"Zr1–Si(s)": [3.02], "N15–Si(s)": [1.82]}, "own_bonds_Å": {"Zr1–C2": 2.83, "Zr1–N6": 2.03, "C2–N6": 1.46, "N6–C7": 1.45, "C11–N15": 1.46, "N15–C16": 1.47, "Zr1–N24": 2.06, "C20–N24": 1.45, "N24–C25": 1.45, "Zr1–C29": 2.54, "Zr1–C31": 2.54, "C29–C31": 1.42, "Zr1–C33": 2.56, "C31–C33": 1.42, "Zr1–C35": 2.55, "C33–C35": 1.42, "Zr1–C37": 2.53, "C29–C37": 1.42, "C35–C37": 1.42}, "bader_charge_e": -0.15, "bader_charges_e": {"Zr1": 2.07, "C2": 0.29, "N6": -1.12, "C7": 0.36, "C11": 0.32, "N15": -1.37, "C16": 0.32, "C20": 0.35, "N24": -1.14, "C25": 0.3, "C29": -0.12, "C31": -0.14, "C33": -0.14, "C35": -0.16, "C37": -0.17}, "work_function_eV": {"clean": 4.93, "with_it": 3.69}, "largest_move_of_a_slab_atom_Å": 0.21, "wavenumbers_cm-1": "40i 34 40 50 56 61 80 87 101 102 135 137 140 171 175 191 198 215 220 227 245 256 262 266 302 304 314 323 331 333 343 352 377 506 517 525 598 601 773 794 808 832 836 877 897 903 909 938 1011 1013 1024 1031 1037 1040 1052 1055 1060 1064 1093 1106 1109 1118 1128 1143 1144 1204 1221 1231 1248 1357 1359 1367 1377 1389 1390 1395 1403 1404 1408 1417 1422 1425 1428 1429 1431 1434 1439 1445 1447 1448 1467 2761 2849 2852 2852 2853 2860 2869 2883 2899 2911 2930 2938 2948 2971 3000 3001 3032 3039 3107 3126 3136 3151 3166", "structure_Å": "Zr1 0.00 0.00 2.87; C2 1.45 2.37 3.39; H3 1.05 3.23 3.96; H4 0.98 2.39 2.39; H5 2.53 2.54 3.24; N6 1.20 1.10 4.08; C7 1.83 1.08 5.38; H8 1.72 0.09 5.85; H9 2.91 1.31 5.31; H10 1.38 1.84 6.06; C11 3.66 0.13 2.32; H12 3.61 0.28 3.41; H13 4.73 0.01 2.04; H14 3.29 1.03 1.82; N15 2.86 -1.04 1.95; C16 3.40 -2.21 2.64; H17 4.44 -2.43 2.33; H18 2.80 -3.11 2.42; H19 3.41 -2.04 3.73; C20 -1.88 2.49 3.64; H21 -2.15 3.31 2.94; H22 -1.01 2.80 4.21; H23 -2.73 2.38 4.34; N24 -1.64 1.26 2.92; C25 -2.85 0.76 2.32; H26 -3.25 1.48 1.57; H27 -2.69 -0.20 1.79; H28 -3.66 0.60 3.05; C29 -1.62 -1.40 4.23; H30 -2.58 -0.96 4.47; C31 -0.44 -1.30 5.01; H32 -0.35 -0.77 5.96; C33 0.60 -2.01 4.34; H34 1.62 -2.12 4.69; C35 0.06 -2.53 3.14; H36 0.58 -3.13 2.39; C37 -1.31 -2.15 3.07; H38 -1.99 -2.40 2.26; Si(s) -0.15 1.12 0.07; Si(s) 2.48 -1.35 0.19"}}, "notes": ["Zr(N(CH3)2)3(Cp)* is taken as it lands from the gas, with no full bond from its Zr to the slab. A form with one may be much lower, and may be the one in which it lands on another face.", "Whatever has over nine atoms other than H is in a wider cell than the rest. Each energy is taken against its own cell's clean slab.", "In RPBE the reactant lies above the free molecule at this structure, so that method's rates here mean little."], "run_times": ["a search for a fragment's poses with the learned potential PET-MAD (128 atoms): 1,498 s on 16 vCPUs (AMD EPYC).", "a search for a step's saddles with the learned potential PET-MAD (128 atoms): 2,805 s on 16 vCPUs (AMD EPYC).", "rev-vdW-DF2 search for a saddle and its ends in our DFT code, with the learned potential PET-MAD choosing the steps, 2 runs (128 atoms): 1,735 to 11,974 s each on 16 vCPUs (Intel Xeon).", "rev-vdW-DF2 relaxation of a slab in our DFT code (90 atoms): 52 s on 16 vCPUs (AMD EPYC).", "rev-vdW-DF2 single point on a slab in our DFT code, with a search for lower electronic states, 3 runs (90 to 128 atoms): 37 to 309 s each on 16 vCPUs (AMD EPYC, Intel Xeon).", "r²SCAN+rVV10 single point on a slab in our DFT code, with a search for lower electronic states, 2 runs (90 to 128 atoms): 112 to 193 s each on 16 vCPUs (AMD EPYC, Intel Xeon).", "optB88-vdW single point on a slab in our DFT code, with a search for lower electronic states, 2 runs (90 to 128 atoms): 37 to 53 s each on 16 vCPUs (AMD EPYC, Intel Xeon).", "RPBE single point on a slab in our DFT code, with a search for lower electronic states, 2 runs (90 to 128 atoms): 33 to 56 s each on 16 vCPUs (AMD EPYC, Intel Xeon).", "searches for saddles and their ends with a learned potential, and not DFT (128 atoms): 57 s on one shared H100.", "rev-vdW-DF2 force constants of an adsorbate by finite differences in our DFT code, 7 runs (128 atoms): 691 to 1,858 s each on 16 vCPUs (AMD EPYC, Intel Xeon)."]}